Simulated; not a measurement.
{"material": "amorphous SiO₂/largely crystalline HfO₂ with an oxide layer of 75% Be and 25% Tb", "family": "dipole layers between amorphous silica and largely crystalline hafnia", "design": {"dopant": "Be", "codopant": "Tb", "share": 25}, "added_cations_1e14_per_cm2": {"Be": 5.44, "Tb": 1.81}, "method": "Learned potentials made this structure. NEP89 quenched the two films, and PET-MAD relaxed them, and then, with every mass set to 25 u, melted the middle of the stack at 5000 K, held it at 3200 K for 4.5 ps, cooled it to 1400 K in 9 ps and then to 100 K, and relaxed it. r²SCAN in our DFT code at 500 eV (PAW, Γ point, dipole correction) then relaxed it for up to 12 steps, towards 0.12 eV/Å. Atoms tagged 0 stayed where the potentials put them, and those tagged 2 moved as one body. The undoped stacks' and crystalline oxides' values were calculated beforehand in our DFT code, with the same PAW files. A threshold shift is the vacuum step of a blank, which is the same stack with a layer of HfO₂, less this stack's. The learned potential is poor for open 4f shells, so it melted Y in place of Tb, and only the DFT relaxation tells the two apart. There Tb is trivalent, with its 4f electrons held in the core, so their levels are left out of the gap.", "check_against_measurements": "This method missed its check: for six elements, differences between mean shifts were 0.32 V off, where 0.25 was allowed and predicting no change gives 0.44. That supports a large change's direction, and not its size. The other quantities are unchecked. No measured shift was compared for Be. No measured shift was compared for Tb.", "limits": "There is no silicon channel, gate metal or fixed charge, and the layer was put at the interface by hand. The potentials have no explicit long-range electrostatics. PET-MAD's energies favour large dipoles more than r²SCAN's do, so it probably exaggerates differences between layers. The slab's free faces can set its gap. The melt's height is fixed by an assumed volume for each oxide, which the added thickness mostly repeats.", "note": "This is one small glass. Its step scatters from glass to glass by 0.6 to 1.2 V, depending on the layer, so only the mean of many is a prediction. A state's shares are as our DFT code divides it among the atoms, and another division would give other shares.", "caution": "Some of these results are doubtful; see the notes after them.", "zero_of_the_shifts": "The blank only adds HfO₂ to HfO₂, which should shift nothing, yet its vacuum step lies 0.26 ± 0.05 V from that of the stack with no layer, for an unknown cause. So the zero of these shifts is unsure by about that much, and those from the blank were mostly more negative than the measured ones. This layer's mean shift is negative from the blank and positive from the stack with no layer, so the calculation doesn't show which way it moves a threshold.", "threshold_shift_of_all_cells_V": {"mean": -0.131, "standard_error": 0.073, "cells": 128, "mean_from_the_stack_with_no_layer": 0.133}, "r2SCAN": {"vacuum_step_hafnia_less_silica_eV": -1.426, "slab_gap_eV": 3.951, "highest_filled_state_shares": {"Si": 0.01, "O": 0.93, "Hf": 0.02, "Be": 0.03, "Tb": 0.0}, "lowest_empty_state_shares": {"Si": 0.0, "O": 0.42, "Hf": 0.58, "Be": 0.0, "Tb": 0.0}, "threshold_shift_V": 0.053, "largest_force_left_eV_per_angstrom": 0.067, "dopants": {"Be": {"effective_coordination_number": 3.16, "oxygen_bond_angstrom": 1.574, "share_of_its_oxygens_on_Si": 0.38, "share_of_its_oxygens_on_Hf": 0.62}, "Tb": {"effective_coordination_number": 5.63, "oxygen_bond_angstrom": 2.328, "share_of_its_oxygens_on_Si": 0.36, "share_of_its_oxygens_on_Hf": 0.79}}, "Si_O_Si_bridges": 44, "oxygens_on_one_Si": 9, "O_O_bonds": 0}, "structure_from_the_learned_potentials": {"cell_angstrom": [10.5, 10.5, 28.0], "elements": "Si Si Si O Si O Si O O O O Si Si Si Si O O Si O Si Si O O Si O Si O O Si O O Si O Si O Si Si O Si Si Si O O O O O O O O Si O O O O Si O O O O O O O O O O O O O O O O O O Hf Hf O O O O O O O O O Hf O O O O O O O O Hf O O O Hf O Hf O O Hf O Hf Hf Hf O O O Hf O O Hf Hf O O Hf O O Hf Hf O O O Hf Hf O O Hf Hf O Hf O O O O Hf Hf O O Hf O O Be Be O O Be O Be O O O Tb O O Be Tb Be O", "tags": "10111100011101110101110110100110100001000111000001010100100100000101011121111211211122212221211122121122112222222211222211212111121121211212122111111111111111111", "positions_angstrom": [[2.793, 6.66, 11.374], [4.583, 10.281, 6.228], [5.612, 5.921, 11.306], [0.256, 0.474, 11.455], [1.091, 9.513, 11.503], [8.212, 3.877, 10.286], [7.96, 3.932, 8.614], [3.571, 0.845, 5.47], [2.392, 4.998, 7.732], [1.703, 5.589, 11.909], [5.92, 6.688, 9.873], [9.087, 8.382, 12.076], [2.43, 1.911, 5.987], [3.668, 0.559, 11.506], [4.312, 3.159, 10.52], [3.118, 0.588, 9.971], [4.439, 0.126, 7.831], [1.561, 3.951, 11.762], [9.932, 1.533, 7.486], [8.986, 3.484, 11.685], [9.194, 0.611, 11.332], [4.248, 6.494, 12.041], [4.771, 2.489, 9.009], [8.884, 1.259, 15.819], [5.284, 4.363, 10.885], [3.667, 1.329, 8.633], [3.121, 6.459, 9.806], [2.744, 3.464, 5.559], [8.448, 7.494, 6.785], [0.101, 8.743, 12.596], [3.401, 4.725, 15.109], [3.612, 7.319, 6.515], [2.368, 8.212, 11.674], [7.721, 10.218, 6.047], [0.664, 5.128, 5.866], [2.115, 6.365, 8.564], [6.062, 6.389, 8.254], [7.456, 8.199, 15.949], [2.249, 4.91, 6.107], [8.604, 1.15, 8.34], [9.87, 1.815, 5.883], [2.713, 3.55, 10.627], [0.591, 8.96, 9.983], [9.134, 7.468, 10.731], [9.361, 3.34, 5.545], [0.924, 1.578, 5.418], [7.606, 2.42, 8.155], [9.434, 7.773, 8.063], [8.337, 8.736, 5.745], [10.187, 7.686, 9.484], [4.711, 6.505, 7.394], [4.6, 9.859, 12.084], [7.852, 10.403, 7.659], [6.315, 0.584, 13.811], [9.651, 4.77, 6.289], [9.295, 4.494, 7.862], [0.652, 6.406, 9.253], [6.132, 10.405, 5.701], [3.072, 6.178, 5.459], [8.734, 4.114, 13.141], [4.128, 8.732, 5.929], [7.008, 7.414, 7.479], [8.808, 6.131, 5.955], [6.715, 4.896, 8.243], [2.352, 7.602, 7.525], [0.703, 7.42, 15.556], [8.712, 0.802, 5.303], [2.345, 10.428, 12.301], [2.51, 1.845, 7.614], [8.86, 0.918, 9.839], [8.331, 9.817, 11.77], [0.054, 3.57, 11.248], [8.721, 1.686, 22.623], [5.966, 8.152, 17.314], [7.958, 10.062, 18.741], [3.394, 1.768, 15.266], [2.384, 1.049, 18.363], [8.691, 3.437, 20.669], [6.208, 10.448, 17.646], [7.578, 2.217, 15.577], [1.037, 8.672, 22.697], [5.11, 7.014, 15.547], [3.637, 5.107, 18.739], [6.137, 6.084, 17.726], [4.846, 5.174, 21.153], [8.725, 8.679, 22.633], [8.688, 10.426, 20.677], [0.287, 4.616, 15.691], [5.966, 3.428, 20.857], [3.476, 1.679, 22.635], [8.694, 6.937, 20.668], [4.746, 1.585, 19.103], [0.721, 6.931, 20.868], [3.398, 2.998, 18.528], [1.754, 3.24, 13.175], [4.772, 3.332, 17.115], [3.477, 8.67, 22.623], [7.435, 6.928, 22.249], [10.249, 1.826, 18.864], [10.101, 5.183, 21.154], [1.861, 3.357, 17.272], [6.829, 4.969, 15.532], [7.43, 3.432, 22.249], [3.442, 6.908, 20.675], [2.224, 6.628, 18.891], [10.433, 3.666, 17.821], [10.101, 8.678, 21.166], [3.436, 10.431, 20.678], [3.437, 3.419, 20.669], [3.475, 5.166, 22.629], [10.102, 1.68, 21.161], [1.035, 1.681, 22.692], [1.032, 5.18, 22.687], [7.433, 10.43, 22.257], [0.645, 10.498, 18.136], [8.587, 4.41, 17.343], [0.714, 3.43, 20.871], [2.186, 10.426, 22.267], [6.286, 8.676, 22.681], [0.715, 10.428, 20.883], [3.974, 10.268, 18.513], [2.165, 3.27, 15.129], [6.28, 5.179, 22.678], [8.948, 0.373, 14.446], [8.722, 5.187, 22.62], [6.991, 6.784, 14.365], [8.742, 4.137, 15.175], [2.067, 8.809, 18.362], [3.193, 8.546, 14.233], [2.185, 6.922, 22.26], [2.316, 8.536, 16.096], [9.918, 9.176, 18.992], [4.845, 1.68, 21.159], [8.427, 7.917, 13.422], [6.283, 1.685, 22.682], [10.035, 2.377, 16.0], [4.738, 8.522, 19.079], [4.853, 8.674, 21.156], [4.458, 5.334, 16.668], [5.961, 10.429, 20.873], [8.969, 0.154, 17.024], [2.185, 3.426, 22.258], [5.967, 6.924, 20.858], [0.638, 5.316, 18.862], [7.245, 5.205, 17.1], [4.596, 7.971, 14.448], [4.141, 9.522, 16.606], [2.925, 6.772, 17.032], [7.756, 0.961, 13.574], [0.868, 9.945, 16.222], [5.762, 9.815, 13.14], [5.827, 8.409, 13.701], [6.681, 6.01, 12.488], [7.393, 8.308, 18.694], [5.394, 1.352, 15.803], [4.436, 1.971, 11.666], [8.989, 6.174, 15.056], [3.234, 9.087, 12.765], [9.462, 8.755, 15.274], [0.006, 6.094, 15.404], [8.53, 1.86, 12.174]]}, "structure_after_r2SCAN": {"cell_angstrom": [10.5, 10.5, 28.0], "elements": "Si Si Si O Si O Si O O O O Si Si Si Si O O Si O Si Si O O Si O Si O O Si O O Si O Si O Si Si O Si Si Si O O O O O O O O Si O O O O Si O O O O O O O O O O O O O O O O O O Hf Hf O O O O O O O O O Hf O O O O O O O O Hf O O O Hf O Hf O O Hf O Hf Hf Hf O O O Hf O O Hf Hf O O Hf O O Hf Hf O O O Hf Hf O O Hf Hf O Hf O O O O Hf Hf O O Hf O O Be Be O O Be O Be O O O Tb O O Be Tb Be O", "tags": "10111100011101110101110110100110100001000111000001010100100100000101011121111211211122212221211122121122112222222211222211212111121121211212122111111111111111111", "positions_angstrom": [[2.901, 6.664, 11.339], [4.583, 10.281, 6.228], [5.703, 5.902, 11.259], [0.425, 0.482, 11.335], [1.265, 9.527, 11.414], [8.251, 3.887, 10.26], [7.96, 3.932, 8.614], [3.571, 0.845, 5.47], [2.392, 4.998, 7.732], [1.793, 5.627, 11.9], [5.956, 6.724, 9.856], [9.282, 8.394, 11.98], [2.43, 1.911, 5.987], [3.789, 0.584, 11.495], [4.365, 3.18, 10.491], [3.158, 0.596, 9.986], [4.439, 0.126, 7.831], [1.635, 3.994, 11.687], [9.932, 1.533, 7.486], [9.125, 3.523, 11.593], [9.353, 0.637, 11.303], [4.356, 6.481, 12.013], [4.771, 2.489, 9.009], [9.35, 1.156, 15.56], [5.362, 4.367, 10.815], [3.667, 1.329, 8.633], [3.165, 6.434, 9.77], [2.744, 3.464, 5.559], [8.448, 7.494, 6.785], [0.296, 8.752, 12.514], [3.764, 4.615, 14.874], [3.612, 7.319, 6.515], [2.54, 8.243, 11.562], [7.721, 10.218, 6.047], [0.664, 5.128, 5.866], [2.115, 6.365, 8.564], [6.062, 6.389, 8.254], [7.812, 8.162, 15.714], [2.249, 4.91, 6.107], [8.604, 1.15, 8.34], [9.87, 1.815, 5.883], [2.786, 3.599, 10.575], [0.707, 8.94, 9.909], [9.233, 7.453, 10.676], [9.361, 3.34, 5.545], [0.924, 1.578, 5.418], [7.606, 2.42, 8.155], [9.434, 7.773, 8.063], [8.337, 8.736, 5.745], [10.256, 7.693, 9.433], [4.711, 6.505, 7.394], [4.779, 9.89, 11.976], [7.852, 10.403, 7.659], [6.602, 0.526, 13.63], [9.651, 4.77, 6.289], [9.295, 4.494, 7.862], [0.661, 6.374, 9.232], [6.132, 10.405, 5.701], [3.072, 6.178, 5.459], [8.962, 4.227, 13.021], [4.128, 8.732, 5.929], [7.008, 7.414, 7.479], [8.808, 6.131, 5.955], [6.715, 4.896, 8.243], [2.352, 7.602, 7.525], [1.124, 7.339, 15.431], [8.712, 0.802, 5.303], [2.498, 10.414, 12.299], [2.51, 1.845, 7.614], [8.908, 0.95, 9.835], [8.519, 9.807, 11.701], [0.166, 3.622, 11.088], [9.28, 1.607, 22.364], [6.4, 8.055, 17.097], [8.419, 9.973, 18.516], [3.7, 1.654, 14.934], [2.909, 0.958, 18.114], [9.25, 3.358, 20.41], [6.645, 10.346, 17.47], [8.019, 2.071, 15.137], [1.596, 8.593, 22.438], [5.488, 6.925, 15.287], [4.065, 4.998, 18.456], [6.534, 6.003, 17.522], [5.405, 5.096, 20.894], [9.284, 8.6, 22.374], [9.247, 10.347, 20.418], [0.663, 4.568, 15.62], [6.524, 3.349, 20.598], [4.035, 1.6, 22.376], [9.253, 6.858, 20.409], [5.262, 1.541, 18.86], [1.28, 6.852, 20.609], [3.855, 2.9, 18.282], [1.798, 3.244, 13.083], [5.164, 3.202, 16.817], [4.036, 8.591, 22.364], [7.994, 6.849, 21.99], [10.752, 1.721, 18.644], [10.66, 5.104, 20.896], [2.259, 3.224, 17.072], [7.187, 4.861, 15.378], [7.989, 3.353, 21.99], [4.001, 6.829, 20.416], [2.715, 6.543, 18.662], [10.846, 3.596, 17.639], [10.66, 8.599, 20.907], [3.995, 10.352, 20.42], [3.996, 3.34, 20.41], [4.034, 5.087, 22.37], [10.661, 1.601, 20.902], [1.594, 1.602, 22.433], [1.591, 5.102, 22.428], [7.992, 10.351, 21.998], [1.148, 10.413, 17.928], [8.939, 4.257, 17.18], [1.272, 3.351, 20.612], [2.745, 10.347, 22.008], [6.845, 8.597, 22.422], [1.274, 10.349, 20.624], [4.512, 10.208, 18.29], [2.501, 3.176, 14.949], [6.839, 5.1, 22.42], [9.343, 0.261, 14.211], [9.281, 5.108, 22.361], [7.326, 6.686, 14.187], [9.135, 4.09, 15.027], [2.554, 8.726, 18.146], [3.552, 8.455, 14.044], [2.744, 6.843, 22.001], [2.743, 8.463, 15.907], [10.414, 9.082, 18.74], [5.404, 1.601, 20.9], [8.742, 7.782, 13.302], [6.842, 1.606, 22.423], [10.438, 2.318, 15.775], [5.221, 8.436, 18.844], [5.412, 8.595, 20.898], [4.883, 5.222, 16.384], [6.52, 10.35, 20.614], [9.382, 0.097, 16.794], [2.744, 3.347, 21.999], [6.526, 6.846, 20.6], [1.088, 5.234, 18.653], [7.626, 5.087, 16.932], [4.958, 7.868, 14.164], [4.593, 9.496, 16.357], [3.404, 6.705, 16.809], [8.009, 1.116, 13.656], [1.325, 9.9, 16.015], [6.067, 9.773, 12.915], [6.174, 8.35, 13.433], [6.829, 5.916, 12.379], [7.882, 8.214, 18.44], [5.676, 1.186, 15.549], [4.499, 2.018, 11.659], [9.363, 6.127, 15.004], [3.454, 9.078, 12.639], [9.863, 8.662, 15.071], [0.381, 6.04, 15.332], [8.754, 1.916, 12.152]]}, "notes_on_the_results": {"known_limit": "Where our DFT code holds a lanthanide's 4f shell in the core, it uses pslibrary's PAW files with an added f projector. That projector was set by agreement with VASP, so a repeat in VASP isn't wholly independent. "}, "run_times": ["melt and quench of 2 cells with the learned potential PET-MAD, 64 runs (161 atoms): 2,638 to 6,477 s each on 4 vCPUs (AMD EPYC, Intel Xeon).", "r²SCAN relaxation in our DFT code, 128 runs (161 atoms): 132 to 972 s each on 16 vCPUs (AMD EPYC, Intel Xeon).", "HSE06 single point in our DFT code, 4 runs (161 atoms): 801 to 875 s each on 16 vCPUs (AMD EPYC, Intel Xeon)."]}